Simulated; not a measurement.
{"formula": "C7H9NO2S", "space_group": "P1", "property": "spin–orbit splittings at the band edges", "method": {"name": "r²SCAN with spin–orbit coupling", "program": "dft", "known_error": "In our tests on 11 semiconductors with no atom heavier than tellurium, r²SCAN's split-off energies were typically 5% under the measured ones (in Carrier and Wei, arXiv:cond-mat/0403409), while its gaps are usually too narrow, and its spin splittings have had only one test against measurement (Sakano et al., arXiv:1205.3005)."}, "notes": ["The bands, and so the gap, were made self-consistent with spin–orbit coupling, with no atom moved.", "Coordinates of k are in the reciprocal axes of the conventional cell.", "The remaining notes are on the crystal's structure and ground state.", "In a crystal of molecules, the gap in r²SCAN+rVV10 was typically 35 to 45% narrower than by G₀W₀ in our tests."], "structure": {"cell": {"a": 4.992, "b": 8.16, "c": 9.66, "alpha": 102.98, "beta": 101.73, "gamma": 90.09}, "sites": [["C", "1a", 0, 0, 0], ["C", "1a", 0.0218, 0.0098, 0.1474], ["C", "1a", 0.0961, 0.4789, 0.9228], ["C", "1a", 0.1235, 0.4996, 0.0715], ["C", "1a", 0.2799, 0.3811, 0.8535], ["C", "1a", 0.3323, 0.4252, 0.1528], ["C", "1a", 0.3607, 0.452, 0.3137], ["C", "1a", 0.4893, 0.3055, 0.9315], ["C", "1a", 0.5138, 0.3281, 0.0806], ["C", "1a", 0.5967, 0.8133, 0.9467], ["C", "1a", 0.6213, 0.8253, 0.0941], ["C", "1a", 0.7885, 0.9007, 0.9004], ["C", "1a", 0.8343, 0.9222, 0.1967], ["C", "1a", 0.8579, 0.9304, 0.355], ["H", "1a", 0.0262, 0.0161, 0.4216], ["H", "1a", -0.0212, 0.5746, 0.1252], ["H", "1a", 0.1455, 0.069, 0.9626], ["H", "1a", 0.1873, 0.087, 0.2254], ["H", "1a", 0.1623, 0.4411, 0.3429], ["H", "1a", 0.3612, 0.7541, 0.6274], ["H", "1a", 0.3652, 0.9685, 0.6395], ["H", "1a", 0.4299, 0.7375, 0.869], ["H", "1a", 0.4944, 0.3621, 0.3575], ["H", "1a", 0.4484, 0.5784, 0.3698], ["H", "1a", 0.471, 0.7584, 0.1305], ["H", "1a", 0.6317, 0.2302, 0.8764], ["H", "1a", 0.6762, 0.268, 0.1412], ["H", "1a", 0.6691, 0.9716, 0.3902], ["H", "1a", 0.8301, 0.2562, 0.5998], ["H", "1a", 0.8547, 0.4668, 0.6052], ["H", "1a", 0.8921, 0.8061, 0.3788], ["H", "1a", 0.9325, 0.5376, 0.8618], ["O", "1a", 0.3773, 0.2046, 0.6106], ["O", "1a", 0.3874, 0.5128, 0.6482], ["O", "1a", 0.9052, 0.722, 0.6638], ["O", "1a", 0.9037, 0.0315, 0.6977], ["N", "1a", 0.4671, 0.86, 0.6252], ["N", "1a", 0.9424, 0.3533, 0.5855], ["S", "1a", 0.261, 0.3615, 0.6659], ["S", "1a", 0.7803, 0.8784, 0.7131]], "relaxed_in": "r²SCAN+rVV10", "starting_structure": "a measured one from the Crystallography Open Database"}, "values": {"r²SCAN_gap_without_the_coupling_eV": 4.33, "r²SCAN_gap_with_the_coupling_eV": 4.33, "valence_top_at": "zone-boundary point k = (0, 0, 0.5)", "conduction_bottom_at": "near k = (0.42, 0, −0.58)", "valence_spin_splitting_meV": 0, "valence_spin_splitting_coefficient_α_eV_Å": "under 0.05", "conduction_spin_splitting_meV": 0}, "ground_state": {"method": "r²SCAN+rVV10", "program": "dft", "energy_above_hull_meV_per_atom": 191, "magnetic_order": "none"}, "notes_on_the_results": {"notes": ["Without the coupling, neither edge is a threefold level that lies clear of the other bands, so no split-off energy is given.", "Spins at the valence edge: the band's two branches lie within 1 meV of each other. Near the zone-boundary point k = (0, 0, 0.5) they have no splitting that is linear in k, or one with a coefficient under 0.05 eV Å.", "Spins at the conduction edge: the band's two branches lie within 1 meV of each other. The edge lies 0.131 Å⁻¹ from the zone-boundary point k = (0.5, 0, −0.5), where time reversal makes them meet, and 13 meV lower than the band there. That is more than the splitting, so the edge has been moved by something else, and no linear coefficient describes it.", "The remaining notes are on the crystal's structure and ground state.", "Its volume ends 8% smaller than in the measured structure from which it began. The calculation leaves out thermal and zero-point expansion."]}, "run_times": {"this_property": ["r²SCAN single point, 2 runs (40 atoms): 9 s (30 k-points) and 19 s (112 k-points) on 16 vCPUs (AMD EPYC).", "r²SCAN single point with band energies, 3 runs (40 atoms, 30 k-points): from 11 s (bands at 15 k-points) to 28 s (bands at 108 k-points) on 16 vCPUs (AMD EPYC), summing to 55 s.", "r²SCAN+SOC single point with band energies (40 atoms, 30 k-points, with a search for the band edges over many further k-points): 55 s on 16 vCPUs (AMD EPYC).", "Together these used 37 vCPU-minutes."]}}